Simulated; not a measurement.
{"formula": "YbPtGe2", "space_group": "Immm", "property": "optical response and colour of a metal", "method": {"name": "r²SCAN", "program": "dft", "known_error": "In our tests on 21 metals, its reflectance near 633 nm missed the measured one by 4 percentage points in the median, but by 19 to 28 in copper, TiN and AuAl₂, and in an earlier test by 38 in VN."}, "notes": ["The spectrum is that of independent particles, without local fields or spin–orbit coupling. The free electrons' damping isn't calculated, but taken as 0.1 eV. The transitions between bands are smeared by 0.1 eV, and their lifetimes, which would smooth peaks and dips, are left out.", "A reflectance is a flat surface's at normal incidence, and the colour is that of its mirror reflection in daylight. They and ε are means over polarisations. The film is free-standing and has that mean ε, and the sunlight is AM1.5G. The sphere is far smaller than the wavelength, and a value for a range is a mean over photon energy.", "Correlation, which makes the electrons of a narrow f band heavier, is left out, so the real plasma energies are probably lower. r²SCAN misplaces the f levels of Yb, so the transitions from or to them are unreliable.", "The lowest plasmon is taken as the first energy at which ε₁ rises through zero with an ε₂ under 2, or under 5 if that zero is sharp. The strongest peak of energy loss can lie far higher. Over 8 eV ε₁ often grazes zero, so the plasmon can be many eV wide, and another zero could have counted. Its energy hasn't been tested against measurement.", "The remaining notes are on the crystal's structure and ground state.", "r²SCAN binds trivalent Yb too weakly, by about 0.6 eV for each Yb atom beyond its usual error, and divalent YbCl₂ by 0.4, in our tests against measurement. It also puts Yb's filled 4f levels too high, which narrows the gap of a compound of divalent Yb or closes it."], "caution": "The crystal's structure or ground state is in some doubt; see the notes after the results.", "structure": {"cell": {"a": 4.333, "b": 8.785, "c": 16.215}, "sites": [["Yb", "4g", 0, 0.2419, 0], ["Yb", "4i", 0, 0, 0.2023], ["Pt", "8l", 0, 0.2493, 0.3526], ["Ge", "4i", 0, 0, 0.4251], ["Ge", "4j", 0.5, 0, 0.0746], ["Ge", "8l", 0, 0.3503, 0.1997]], "relaxed_in": "r²SCAN", "starting_structure": "a calculated one from the Materials Project"}, "values": {"unscreened_plasma_energy_of_free_electrons_eV": 2.84, "least_unscreened_plasma_energy_over_polarisations_eV": 2.12, "polarisation_of_plasmon_and_onset": "along a", "lowest_plasmon_eV": 16.21, "interband_onset_eV": null, "reflectance_percent": {"450 nm": 44, "550 nm": 47, "633 nm": 49, "650 nm": 49}, "permittivity_at_633_nm": {"ε1": 1.1, "ε2": 17}, "interband_ε2": {"0.5 eV": 61, "0.75 eV": 52, "1 eV": 26, "1.25 eV": 21, "1.5 eV": 20, "2 eV": 16, "3 eV": 11, "5 eV": 9.9}, "colour_CIELAB": {"L*": 74, "a*": 0, "b*": 3, "C*": 3}, "sunlight_absorbed_by_an_opaque_piece_percent": 47, "daylight_through_a_10_nm_film_percent": 29, "width_of_hyperbolic_range_eV": 0.0, "absorption_of_a_small_sphere_in_water_um2_per_um3": {"400 to 700 nm": 16, "700 to 1350 nm": 6.9}, "mean_interband_ε2_from_800_to_2500_nm": 35}, "ground_state": {"method": "r²SCAN", "program": "dft", "energy_above_hull_meV_per_atom": 0, "magnetic_order": "none"}, "notes_on_the_results": {"notes": ["The free electrons' plasma energy is 2.84 eV (3.8 along a, 2.1 along b and 2.3 along c). The plasmon is given for light polarised along a, where the crystal conducts best. That polarisation's ε₁ first rises through zero at 1.64 eV, but with an ε₂ of 9.3 that is too damped to count as a plasmon. The lowest zero that is sharp, or has little loss, is the plasmon at 16.21 eV.", "For light polarised along a, the ε₂ of the transitions between bands is already over 1 at 0.3 eV, the lowest energy that is looked at, so no onset is given. A clear window, in which it stays under 1 just above the plasmon, is looked for only where the plasmon lies under 5 eV.", "At 633 nm, by axis, ε is 4.7 + 11i along a, 2.1 + 18i along b and −3.4 + 22i along c. Depending on the polarisation, it reflects 38% along a, 50% along b and 58% along c, a contrast of 20 points.", "The absorption of a small sphere of it in water has no strong, clear peak between 0.5 and 5 eV, but rises to 50 μm² per μm³ by 5 eV. The sphere's plasmon needs ε₁ near −3.5 and a small ε₂.", "From 1.81 eV to 3.67 eV, ε₁ is negative for one polarisation and positive for another, and that is the widest of several such stretches. But to count as hyperbolic it has to be larger in size than ε₂ in both, and no such range is 0.05 eV wide. Within that stretch it comes nearest at 3.44 eV, where ε is 3.5 + 11i along a, 4.1 + 12i along b and −2.7 + 9.6i along c.", "The remaining notes are on the crystal's structure and ground state.", "Spin–orbit coupling takes the ground state's density of states at the Fermi level from 0.53 to 1.42 per eV per atom. So large a change may come from a sharp peak, and is then unreliable."]}, "run_times": {"this_property": ["r²SCAN single point with independent-particle optics (16 atoms, 225 k-points, 271 bands, k·p interpolation between the k-points): 2.1 min on 16 vCPUs (AMD EPYC)."]}}